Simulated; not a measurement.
{"formula": "CaAc2TcO6", "space_group": "P2_1/c", "property": "relaxed structure and formation energy", "method": {"name": "r²SCAN", "program": "dft", "known_error": "On oxides and halides in our tests, it missed measured formation enthalpies by 0.07 eV per atom and volumes by 1% on average."}, "notes": ["A learned potential took the relaxation's first steps, and DFT finished it. No distortion of lower symmetry was looked for, except any that an order of spins or orbitals brings, so the crystal may be unstable against one.", "The values with spin–orbit coupling rest on a further run, with no atom moved and the spins started along c. All the others leave it out.", "The hull is built from a list of measured and predicted phases of these elements, in the same method. Most of those were relaxed by a learned potential and then loosely by DFT, which in a few left the potential's cell as it was.", "In our tests the cohesive energies of 22 transition metals missed by 0.4 eV per atom on average, and a compound carries its elements' errors in proportion.", "The density takes Tc's mass number as 98.", "A label such as O1 counts that element's sites, in the structure's order.", "The formation energy is relative to fcc Ca, fcc Ac, hcp Tc and O₂ molecules.", "Our list of phases has no other structure of this formula, so none was compared.", "Technetium and actinium have no stable isotopes, so this crystal is radioactive.", "Its gap is called direct or indirect in the zone of the magnetic cell, which is twice as large as the crystal's primitive cell and folds its bands.", "r²SCAN can choose the wrong magnetic order, or give one to a crystal that really has none."], "caution": "Some of these results are doubtful; see the notes after them.", "structure": {"cell": {"a": 5.847, "b": 5.971, "c": 10.142, "beta": 124.94}, "sites": [["Ca", "2a", 0, 0, 0], ["Ac", "4e", 0.2602, 0.0456, 0.7497], ["Tc", "2d", 0.5, 0, 0.5], ["O", "4e", 0.175, 0.0304, 0.2659], ["O", "4e", 0.268, 0.6922, 0.0463], ["O", "4e", 0.3622, 0.2219, 0.0511]], "relaxed_in": "r²SCAN", "before_relaxation": {"source": "a calculated one from the Alexandria database", "space_group": "P2_1/c", "cell": {"a": 5.865, "b": 6.051, "c": 10.197, "beta": 124.84}, "sites": [["Ca", "2a", 0, 0, 0], ["Ac", "4e", 0.2615, 0.0509, 0.7491], ["Tc", "2d", 0.5, 0, 0.5], ["O", "4e", 0.1689, 0.0359, 0.2659], ["O", "4e", 0.2665, 0.6896, 0.0485], ["O", "4e", 0.3693, 0.2199, 0.0549]]}}, "values": {"formation_energy_eV_per_atom": -3.074, "energy_above_hull_meV_per_atom": 0, "cohesive_energy_eV_per_atom": 6.32, "band_gap_eV": 1.92, "gap_is_direct": true, "least_direct_gap_eV": 1.92, "density_g_per_cm3": 7.87, "volume_Å3_per_atom": 14.51, "magnetic_order": "antiferromagnetic", "kind_of_order_is_decided_in_this_method": true, "net_moment_μB_per_formula_unit": 0.0, "formation_energy_with_spin_orbit_eV_per_atom": -3.07, "band_gap_with_spin_orbit_eV": 1.91, "dimensions_of_bonding": 3, "is_polar": false, "nearest_neighbours_Å": {"Tc–O": 2.03, "Ca–O": 2.28, "Ac–O": 2.5}, "neighbours": {"Ca": "6 O (4 at 2.28 and 2 at 2.29 Å) [CaO₆ octahedron]", "Ac": "8 O at 2.50 to 2.95 Å [2 more O at 3.43 to 3.49 Å]", "Tc": "6 O (4 at 2.03 and 2 at 2.04 Å) [TcO₆ octahedron]", "O1": "1 Tc at 2.03 Å, 1 Ca at 2.28 Å and 2 Ac at 2.50 and 2.60 Å", "O2": "1 Tc at 2.03 Å, 1 Ca at 2.28 Å and 3 Ac (1 at 2.53, 1 at 2.79 and 1 at 2.95 Å)", "O3": "1 Tc at 2.04 Å, 1 Ca at 2.29 Å and 3 Ac (1 at 2.53, 1 at 2.78 and 1 at 2.95 Å)"}, "shortest_distances_of_other_pairs_Å": {"Ca–Ac": 3.42, "Ac–Tc": 3.42}, "lowest_mixture_of_other_formulas": [{"formula": "Ac2TcO5", "space_group": "I4/m", "share_of_atoms": 0.8, "formation_energy_eV_per_atom": -2.995, "structure_is_by_analogy": true}, {"formula": "CaO", "space_group": "Fm-3m", "share_of_atoms": 0.2, "formation_energy_eV_per_atom": -3.219, "structure_is_from": "the Materials Project"}], "energy_above_that_mixture_meV_per_atom": -34}, "notes_on_the_results": {"notes": ["Through its 6 O, Ca shares faces with 2 Ac, edges with 4 Ac, and corners with 2 Ac and 6 Tc. Through its 8 O, Ac shares faces with 1 Ca and 1 Tc, edges with 2 Ca, 4 Ac and 2 Tc, and corners with 1 Ca, 6 Ac and 1 Tc. Through its 6 O, Tc shares faces with 2 Ac, edges with 4 Ac, and corners with 6 Ca and 2 Ac.", "Without a U, the gap in r²SCAN of a compound with moments on an open d shell can be several times too narrow."]}, "run_times": {"relaxation_and_ground_state": ["The learned potential PET-MAD, first guess at the structure, which DFT may not use (20 atoms): 14 s on 4 vCPUs (AMD EPYC).", "r²SCAN single point, 5 runs (20 atoms): from 25 s (36 k-points, light settings) to 80 s (36 k-points, spin-polarised) on 4 vCPUs (Intel Xeon), summing to 4.6 min.", "r²SCAN single point, 10 runs (spin-polarised): from 11 s (40 atoms, 16 k-points, light settings) to 1.8 min (40 atoms, 75 k-points) on 16 vCPUs, summing to 6.0 min.", "r²SCAN relaxation (20 atoms, 36 k-points, spin-polarised, 7 steps): 2.2 min on 16 vCPUs (Intel Xeon).", "r²SCAN single point with band energies, 3 runs (40 atoms, spin-polarised): from 34 s (18 k-points, bands at 12 k-points) to 90 s (75 k-points, bands at 81 k-points) on 16 vCPUs (AMD EPYC), summing to 3.4 min.", "r²SCAN+SOC single point with band energies (40 atoms, 18 k-points, bands at 12 k-points): 6.3 min on 16 vCPUs (AMD EPYC).", "Together these used 5.1 vCPU-hours."]}}